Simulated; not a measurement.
{"defect": "interstitial H", "place": "1.8 Å into the amorphous SiO₂ from interface 1, strained Si₀.₇₅Ge₀.₂₅(001) under SiO₂", "stack": "SiO₂ on strained Si₀.₇₅Ge₀.₂₅(001)", "series": ["interstitial H in a stack of SiO₂ on strained Si₀.₇₅Ge₀.₂₅(001), by its depth at interface 1, strained Si₀.₇₅Ge₀.₂₅(001) under SiO₂"], "model": "The clean cell has 208 atoms and is 10.9 × 10.9 Å in the plane. It repeats 18 Å of Si₀.₇₅Ge₀.₂₅ and 12 Å of amorphous SiO₂, with no vacuum. In the plane the Si₀.₇₅Ge₀.₂₅ has r²SCAN's lattice constant of Si (a = 5.444 Å). The alloy is ordered, but its atoms that bond to the film's anions are all Si, and so are those that bear H. Its band edges are those of a 16-atom cell of another order, which in r²SCAN lay within 0.06 eV (about 10% of the gap) of the mean of six random 64-atom ones. The film is one small, fully bonded network of about 2.2 g/cm³, which stands in for the glass. The channel's atoms with one, two and three bonds to O number 2, 5 and 2 at interface 1, and 2, 5 and 0 at interface 2. The cell has the bonds of a model of SiO₂ on Si(001). That is one of 48 networks that were annealed by switching bonds under a model of springs, with six H atoms on chosen sorts of site. The learned potential PET-MAD relaxed the lowest, and r²SCAN chose among eight for a low energy, a clean gap, a small field in the channel and a usual density. The cell was aged until 47 anneals and pushes with PET-MAD proposed nothing that r²SCAN put 0.01 eV lower. r²SCAN then relaxed its atoms and its period. A real interface has many local structures, and this is only one. The disorder of so small a cell leaves a built-in field of about 0.5 V/nm in the film, in HSE06, which shifts its levels with depth. The alloy's order has two planes of pure Si and two of half Ge in turn, which a trend with depth will follow. The three planes beside interface 2 have no Ge.", "method": "Plane-wave PAW DFT in our DFT code, with waves that fade out about a cutoff of 510 eV and end at 561, the one k-point (¼, ¼, ¼) and 0.01 eV of Gaussian smearing. The meta-GGA r²SCAN and the screened hybrid HSE06 each relaxed all the atoms, at a fixed lattice. The learned potential PET-MAD, which knows no charge, relaxed 78 starts near this site and proposed 25 forms. Rough neutral single points, and then the relaxed states' orbitals, suggested which charges could be stable with the Fermi level between about -1.6 and 2.5 eV on HSE06's scale below. No charge past ±4 was tried, nor past ±2 in a cell that differs from the clean one only by an O atom or an added H. r²SCAN relaxed the likeliest forms, and some that were built by rule, with the charge +1, 0 or −1. In each charge that it held, it also relaxed any new form among the lowest two that another learned potential found from those forms and 32 or more distortions. That search had two rounds, whose starts and forms are counted together, repeats included. The second had more and other distortions, and handed up to twice as many forms to r²SCAN. HSE06 relaxed the lowest of them and further starts, with the charge +1, 0 or −1. Each charge's lowest state was then solved again, in every functional, with a free spin and a search for lower electronic states. A charge counts only if it stays at the defect. Its periodic images are removed by this study's own solution of Komsa and Pasquarello's model, with a Gaussian charge and a fitted dipole between layers of calculated permittivity, lined up at the far atoms. As a check, HSE06 relaxed each state again in a cell of twice the area, without that search. A layer's band edges are calculated apart, in the same functional on a k-mesh, and lined up by the potential at its inner atoms. They are the bulk material's, and lack a thin layer's confinement, though a monolayer's are those of the lone sheet. A crystal's have r²SCAN's shift from spin–orbit coupling, which nothing else has, and a glass's lie in the tails of its bands. No energy has vibrations or temperature.", "known_errors": "Against 10 measured levels of dangling bonds at Si and SiC under SiO₂, HSE06 was 0.58 eV off on average (28% of the gap). That failed our check, as it did no better between like cases than predicting no change. On Si its +1/0 levels were on average 0.31 eV too low (28%), and its 0/−1 levels 0.13 eV too high (12%). On SiC those of a C adatom over a second-layer C, which may not be the measured centre, were 2.01 eV too high (62%). Against 46 measured levels of main-group defects in bulk crystals, placed in the middle of such stacks' channels, HSE06 gave a value for 43, and was 0.13 eV off on average (7% of the gap). That missed our marks, but beat predicting no change between like cases. Against 24 measured levels of transition metals placed likewise, HSE06 was 0.18 eV off on average (13% of the gap). That passed our check. Against 9 measured levels in insulators, which are less surely assigned, HSE06 gave a value for 7, and was 0.54 eV off on average (8% of the insulator's calculated gap), mostly too low. That missed our marks, but beat predicting no change between like cases. Against 36 measured valence offsets at insulators, HSE06 was 0.73 eV off on average (36% of their size), mostly too low. That missed our marks, but beat predicting no change between like cases. HSE06's isotropic hyperfine couplings were a median of 22% from 9 measured ones. That missed our marks, but beat predicting no change between like cases. A 4×4 k-mesh moved r²SCAN's formation energies of seven defects by up to 0.03 eV (about 1%) in a stack on Si that is 12 Å wide, and a Si vacancy's by 0.18 eV (about 5%) in one of 11 Å. The search for forms had one round unless the method says two, and it can miss a lower one, above all in a glass. After one round, a harder search put some charge over 0.1 eV lower in r²SCAN in 18 of 70 random defects, by 0.55 eV on average (19% of those formation energies) and up to 1.3. After two, a third round did so in 8 of 50 others, by 0.47 eV on average (23% of those formation energies) and up to 1.0. A state with fewer than two unpaired electrons had our DFT code's light search for lower electronic states, and its standard one lowered none of 180 such states. In 139 defects, VASP's r²SCAN levels on the same structures differed by 0.02 eV on average (0.8% of the first layer's HSE06 gap).", "notes": ["The defect may have further levels in its own layer's wider gap, since a charge whose orbital lies in the bands of Si₀.₇₅Ge₀.₂₅ can't be kept on it here.", "At a level outside the gap of Si₀.₇₅Ge₀.₂₅, one of the two charges would in time give its carrier to those bands. It stays at the defect here, since this thin cell's gap is wider or its own atoms hold it."], "conventions": "Edges, levels and orbitals count from each functional's own valence edge of Si₀.₇₅Ge₀.₂₅, where that layer comes nearest to the defect. A formation energy has the Fermi level there, and exchanges atoms with H₂ molecules. Atoms keep their numbers in the clean stack. The near atoms' places count from the defect's centre, with z across the layers. Each is at its periodic image nearest that, so a bond may cross the cell's edge. An IAO charge is an atom's charge in our DFT code's intrinsic atomic orbitals. A distortion includes any shift of whole layers against each other, which so small a cell can exaggerate.", "band_edges_eV": {"HSE06": {"Si₀.₇₅Ge₀.₂₅": {"valence": 0.0, "conduction": 0.91}, "amorphous SiO₂": {"valence": -3.85, "conduction": 3.62}}, "HISS": {"Si₀.₇₅Ge₀.₂₅": {"valence": 0.0, "conduction": 1.17}, "amorphous SiO₂": {"valence": -4.37, "conduction": 4.17}}, "TASK": {"Si₀.₇₅Ge₀.₂₅": {"valence": 0.0, "conduction": 0.84}, "amorphous SiO₂": {"valence": -3.67, "conduction": 4.83}}, "r²SCAN": {"Si₀.₇₅Ge₀.₂₅": {"valence": 0.0, "conduction": 0.57}, "amorphous SiO₂": {"valence": -3.25, "conduction": 3.11}}, "G₀W₀ from HSE06, in the bulk crystal, on HSE06's scale, with no like correction to the defect's levels": {"known_error": "G₀W₀'s edges aren't shown to be better than the hybrids'. It has no vertex terms or vibrations, its gap of Si is 1.41 eV, or 26% over the 1.12 measured at room temperature, and a start from r²SCAN made seven crystals' gaps 6 to 15% narrower.", "Si₀.₇₅Ge₀.₂₅": {"valence": -0.55, "conduction": 0.63}}}, "lowest held charges as the Fermi level rises through the gap of Si₀.₇₅Ge₀.₂₅": {"HSE06": ["0", "−1"], "HISS": ["+1", "0", "−1"], "TASK": ["0", "−1"], "r²SCAN": ["0", "−1"]}, "charge_transition_levels": [{"charges": "+1/0", "eV": {"HSE06": -0.01, "HISS": 0.08, "TASK": -0.39, "r²SCAN": -0.22}, "against Si₀.₇₅Ge₀.₂₅": {"under the valence edge": ["HSE06", "TASK", "r²SCAN"], "in the gap": ["HISS"]}, "in_HSE06": {"both_charges_can_be_the_lowest": true, "mass_weighted_distortion_angstrom_root_u": 4.5, "from the edges of Si₀.₇₅Ge₀.₂₅, eV": {"over_valence": -0.01, "under_conduction": 0.92}, "from the edges of amorphous SiO₂, eV": {"over_valence": 3.85, "under_conduction": 3.63}, "at the fixed atoms of charge +1": {"vertical_level_eV": 0.37, "relaxation_energy_eV": 0.37}, "eV in a cell of twice the area": -0.02}}, {"charges": "0/−1", "eV": {"HSE06": 0.61, "HISS": 0.9, "TASK": 0.39, "r²SCAN": 0.37}, "against Si₀.₇₅Ge₀.₂₅": {"in the gap": ["HSE06", "HISS", "TASK", "r²SCAN"]}, "in_HSE06": {"both_charges_can_be_the_lowest": true, "mass_weighted_distortion_angstrom_root_u": 4.4, "from the edges of Si₀.₇₅Ge₀.₂₅, eV": {"over_valence": 0.61, "under_conduction": 0.31}, "from the edges of amorphous SiO₂, eV": {"over_valence": 4.46, "under_conduction": 3.01}, "at the fixed atoms of charge 0": {"vertical_level_eV": 1.0, "relaxation_energy_eV": 0.4}, "at the fixed atoms of charge −1": {"vertical_level_eV": 0.12, "relaxation_energy_eV": 0.48}, "eV in a cell of twice the area": 0.67}}], "U = E(q+1) + E(q−1) − 2E(q), in eV, by q": {"0": {"HSE06": 0.61, "HISS": 0.82, "TASK": 0.78, "r²SCAN": 0.59}}, "charge_states": [{"charge": "+1", "formation_energy_eV": {"HSE06": 0.47, "HISS": 0.28, "r²SCAN": 0.63}, "in_HSE06": {"net_spin_moment_mu_B": 0, "atoms": [{"atom": "H209", "bonds_angstrom": {"Si125": 1.498}, "iao_charge": -0.22}, {"atom": "Ge103", "bonds_angstrom": {"Si96": 2.328, "Ge95": 2.405, "Si105": 2.44}, "bond_angles_degrees": [104.7, 118.9, 128.2], "iao_charge": 0.13, "iao_charge_in_the_clean_stack": -0.24}, {"atom": "Si125", "bonds_angstrom": {"H209": 1.498, "O201": 1.606, "O191": 1.623, "O152": 1.625}, "bond_angles_degrees": [102.8, 103.4, 107.8, 111.7, 112.8, 118.1], "iao_charge": 1.64, "iao_charge_in_the_clean_stack": 1.51}], "new_bonds_angstrom": {"Si125–H209": 1.5}, "broken_bonds_angstrom": {"Ge103–Si125": 3.46}, "largest_move_of_a_host_atom_angstrom": {"within 5 Å": 0.64, "beyond": 0.23}, "localised_orbitals": [{"eV": 0.29, "spin": "both", "filling": 0.0, "share_on_the_near_atoms": 0.55, "largest_shares": {"Ge103": 0.38, "H209": 0.09}}], "included_correction_for_periodic_images_eV": 0.03, "near_atoms_angstrom": {"H209": [-0.02, -0.17, -0.59], "Si125": [0.88, -1.19, 0.03], "O201": [0.9, -1.13, 1.63], "O200": [-2.48, 0.36, -0.06], "O191": [2.35, -0.75, -0.5], "O152": [0.27, -2.6, -0.51], "Si105": [-2.01, 1.46, -1.16], "O198": [-1.55, -0.57, 2.27], "Ge103": [-0.59, 0.26, -2.75], "O174": [-1.31, 2.69, -0.34], "Si117": [-2.58, 0.45, 1.58], "Si137": [-0.16, -1.16, 2.86], "Si131": [3.38, 0.52, -0.57], "O196": [2.69, 1.77, -1.35], "O206": [-2.2, 1.97, 2.0], "Si135": [-1.56, 3.22, 1.19], "Si123": [-0.92, -3.71, -0.6], "Si96": [1.11, 1.11, -4.08], "Ge95": [-1.56, -1.52, -4.04]}}, "change of HSE06's formation energy in a cell of twice the area, eV": 0.03, "higher_forms_without_the_electronic_search": {"r²SCAN": [{"eV_higher": 0.58, "net_spin_moment_mu_B": 0, "new_bonds_angstrom": {"Si100–Ge103": 2.45, "Si105–H209": 1.72, "Si125–H209": 1.55}, "broken_bonds_angstrom": {"Si100–Si105": 2.99, "Ge103–Si125": 4.03}}, {"eV_higher": 0.62, "net_spin_moment_mu_B": 0, "new_bonds_angstrom": {"O200–H209": 0.99}}, {"eV_higher": 0.67, "net_spin_moment_mu_B": 0, "new_bonds_angstrom": {"O203–H209": 0.99}}]}}, {"charge": "0", "formation_energy_eV": {"HSE06": 0.47, "HISS": 0.36, "r²SCAN": 0.41}, "in_HSE06": {"net_spin_moment_mu_B": 1, "atoms": [{"atom": "H209", "bonds_angstrom": {"Si125": 1.46}, "iao_charge": -0.21}, {"atom": "Ge103", "bonds_angstrom": {"Si96": 2.331, "Ge95": 2.403, "Si105": 2.416}, "bond_angles_degrees": [102.4, 113.3, 119.5], "iao_charge": -0.14, "iao_charge_in_the_clean_stack": -0.24}, {"atom": "Si125", "bonds_angstrom": {"H209": 1.46, "O201": 1.624, "O191": 1.629, "O152": 1.636}, "bond_angles_degrees": [106.2, 106.3, 108.9, 109.4, 110.4, 115.2], "iao_charge": 1.59, "iao_charge_in_the_clean_stack": 1.51}], "new_bonds_angstrom": {"Si125–H209": 1.46}, "broken_bonds_angstrom": {"Ge103–Si125": 3.33}, "largest_move_of_a_host_atom_angstrom": {"within 5 Å": 0.93, "beyond": 0.44}, "hirshfeld_spins": {"Ge103": 0.51}, "hyperfine_couplings_MHz": [{"atom": "Ge103", "isotope": "Ge-73", "isotropic": -117.1, "principal_values": [-173.2, -89.6, -88.6]}, {"atom": "Si87", "isotope": "Si-29", "isotropic": -35.9, "principal_values": [-44.4, -32.3, -30.8]}, {"atom": "H209", "isotope": "H-1", "isotropic": 31.1, "principal_values": [26.5, 28.6, 38.2]}, {"atom": "Si105", "isotope": "Si-29", "isotropic": 18.5, "principal_values": [9.9, 22.2, 23.4]}], "included_correction_for_periodic_images_eV": 0.0, "near_atoms_angstrom": {"H209": [0.0, 0.0, 0.0], "Si125": [0.88, -1.15, 0.2], "O201": [1.03, -1.34, 1.8], "O191": [2.33, -0.72, -0.42], "O200": [-2.46, 0.32, -0.08], "O152": [0.22, -2.49, -0.45], "Si105": [-1.88, 1.35, -1.22], "Ge103": [-0.41, 0.05, -2.63], "O198": [-1.46, -0.61, 2.23], "O174": [-1.24, 2.62, -0.38], "Si117": [-2.5, 0.41, 1.54], "Si137": [-0.14, -1.24, 2.92], "Si131": [3.35, 0.54, -0.58], "O196": [2.66, 1.78, -1.37], "O206": [-2.13, 1.93, 1.97], "Si135": [-1.52, 3.18, 1.12], "Si123": [-0.92, -3.65, -0.61], "Si96": [1.03, 1.14, -4.1], "Ge95": [-1.58, -1.47, -4.08]}}, "change of HSE06's formation energy in a cell of twice the area, eV": 0.02, "higher_forms_without_the_electronic_search": {"r²SCAN": [{"eV_higher": 1.24, "net_spin_moment_mu_B": 1, "new_bonds_angstrom": {"Si100–Ge103": 2.44, "Si105–H209": 1.47}, "broken_bonds_angstrom": {"Si100–Si105": 3.3, "Ge103–Si125": 4.53}}]}}, {"charge": "−1", "formation_energy_eV": {"HSE06": 1.07, "HISS": 1.26, "r²SCAN": 0.78}, "in_HSE06": {"net_spin_moment_mu_B": 0, "atoms": [{"atom": "H209", "bonds_angstrom": {"Si125": 1.46}, "iao_charge": -0.21}, {"atom": "Ge103", "bonds_angstrom": {"Si96": 2.359, "Ge95": 2.441, "Si105": 2.455}, "bond_angles_degrees": [93.7, 102.3, 106.9], "iao_charge": -0.35, "iao_charge_in_the_clean_stack": -0.24}, {"atom": "Si125", "bonds_angstrom": {"H209": 1.46, "O191": 1.634, "O152": 1.642, "O201": 1.649}, "bond_angles_degrees": [100.9, 104.4, 105.8, 108.5, 116.9, 118.1], "iao_charge": 1.54, "iao_charge_in_the_clean_stack": 1.51}], "new_bonds_angstrom": {"Si125–H209": 1.46}, "broken_bonds_angstrom": {"Ge103–Si125": 2.98}, "largest_move_of_a_host_atom_angstrom": {"within 5 Å": 0.99, "beyond": 0.49}, "included_correction_for_periodic_images_eV": 0.01, "near_atoms_angstrom": {"H209": [0.05, 0.05, 0.19], "Si125": [0.9, -1.14, 0.21], "O200": [-2.41, 0.29, -0.11], "Ge103": [-0.13, -0.2, -2.42], "Si105": [-1.74, 1.26, -1.29], "O191": [2.38, -0.73, -0.33], "O201": [1.06, -1.38, 1.84], "O152": [0.23, -2.54, -0.33], "O198": [-1.46, -0.65, 2.24], "O174": [-1.21, 2.58, -0.4], "Si117": [-2.47, 0.38, 1.5], "Si137": [-0.13, -1.27, 2.91], "O206": [-2.11, 1.9, 1.95], "Si131": [3.36, 0.54, -0.58], "O196": [2.64, 1.76, -1.38], "Si135": [-1.52, 3.14, 1.08], "Si123": [-0.93, -3.65, -0.6], "Si96": [0.94, 1.11, -4.07], "Ge95": [-1.53, -1.37, -4.04]}}, "change of HSE06's formation energy in a cell of twice the area, eV": 0.08, "higher_forms_without_the_electronic_search": {"r²SCAN": [{"eV_higher": 0.68, "net_spin_moment_mu_B": 0, "new_bonds_angstrom": {"Si105–H209": 1.5}}, {"eV_higher": 1.2, "net_spin_moment_mu_B": 0, "new_bonds_angstrom": {"Si98–H209": 1.52}}, {"eV_higher": 1.64, "net_spin_moment_mu_B": 0, "new_bonds_angstrom": {"Si117–H209": 1.52}}, {"eV_higher": 1.95, "net_spin_moment_mu_B": 0, "new_bonds_angstrom": {"Si137–H209": 1.52}}]}}], "agreement_of_the_functionals": {"formation_energies_of_one_sign": "3 of 3"}, "run_times": ["r²SCAN relaxation in our DFT code (208 atoms): 37 s on 16 vCPUs (AMD EPYC).", "search of the defect's forms with the learned potential PET-MAD, 2 runs (209 atoms): 359 to 617 s each on 16 vCPUs (AMD EPYC).", "r²SCAN single point with a search for lower states in our DFT code (208 atoms): 97 s on 16 vCPUs (AMD EPYC).", "r²SCAN rough single points on the proposed forms in our DFT code, 7 runs (209 atoms): 27 to 119 s each on 16 vCPUs (AMD EPYC 9755, Intel Xeon 6975P-C).", "r²SCAN relaxation in our DFT code, 30 runs (208 to 209 atoms): 10 to 28 s each on one H100.", "relaxations with a learned potential, and not DFT, 6 runs (209 atoms): 6 to 14 s each on one shared H100.", "r²SCAN single point with a search for lower states in our DFT code, 3 runs (209 atoms): 12 to 17 s each on one H100.", "HSE06 relaxation in our DFT code (208 atoms): 221 s on 16 vCPUs (AMD EPYC).", "HSE06 single point with a search for lower states in our DFT code, 8 runs (208 to 209 atoms): 29 to 53 s each on one H100.", "HSE06 relaxation in our DFT code, 7 runs (209 to 417 atoms): 14 to 56 s each on one H100.", "HISS single point with a search for lower states in our DFT code, 3 runs (209 atoms): 44 to 46 s each on one H100.", "HISS single point with a search for lower states in our DFT code (208 atoms): 58 s on one H200.", "TASK single point with a search for lower states in our DFT code, 3 runs (209 atoms): 11 to 12 s each on one H100.", "TASK single point with a search for lower states in our DFT code (208 atoms): 91 s on 16 vCPUs (AMD EPYC).", "HSE06 relaxation in our DFT code (416 atoms): 40 s on one H200."]}